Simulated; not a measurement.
{"property": "binding of a point defect to a dislocation", "host": "AlAs", "host_structure": "zinc-blende", "dislocation": "90° Shockley partial", "burgers_vector": "1/6⟨112⟩, 2.32 Å long", "line": "⟨110⟩", "glide_plane": "{111}", "core": "Al core", "form": "glide set, with the double-period reconstruction", "defect": "O in place of As", "series": ["Substitutes for As, and its vacancy, at the 90° Shockley partial (Al core; double period) in AlAs, by defect", "O in place of As at the dislocations of AlAs, by dislocation"], "definition": "The defect's energy in the perfect crystal less that at its best place found at the core, each over the same cell without it, so that a positive value means attraction. The defect is defined by the atoms added and removed, and may take any shape. The main value has the Fermi level at the middle of each method's own gap, and on each side the charge that HSE06 makes stable there, among those found. The cores' own bands keep their filling.", "cell": "A periodic cell of 576 atoms, 16.1 Å long along the line, has two straight dislocations of opposite sign, joined by a ribbon of intrinsic stacking fault. Each lies 20 Å from the nearest other, and the cell was strained to cancel its mean stress, except along the line. The two cores are chemically unlike, and can carry opposite charges, which shifts each one's electrostatic potential. One dislocation takes the defect.", "method": "Plane-wave PAW DFT in our DFT code, at 0 K, with no vibrations or spin–orbit coupling. Every run has a cutoff of 330 eV (the middle of its fade, and below the program's default for many elements), with our DFT code's larger frozen core for As, and Gaussian smearing of 0.01 eV. r²SCAN relaxed the structures, at its own lattice. The values in HSE06 and a dielectric-dependent r²SCAN hybrid (12.1% exact exchange, which is 1/ε∞ in r²SCAN) are single points on those. Each supercell's energy follows our DFT code's search for lower electronic states, magnetic ones included. The reference is a perfect supercell of 576 atoms with the same length along the line. Forces are under 0.02 eV/Å, at the k-point (¼, ¼, ¼). Charged cells have Kumagai and Oba's correction, with r²SCAN's static permittivity (a mean of 10.3), and the two cells are aligned by the potential at the atoms farthest from the cores. A charge counts only where our own test finds its carriers bound to the defect, and not spread through the cell or along a core. A carrier that only a hybrid's own relaxation would trap is missed.", "search": "At the core the learned potential PET-MAD made 64 relaxations, from unlike sites and from random leaps. At each charge of the main search another learned potential relaxed 44 starts. DFT relaxed 24 structures: the lowest of those and some sites picked for their strain or bonding, and at other charges its own lowest and some with a bond opened, and some for their likeness to the crystal's best. The perfect crystal was searched likewise, with 12 in DFT.", "known_errors": "This kind of calculation missed its small check against measurements. In Si, r²SCAN binds neutral O 44% and neutral B 90% more strongly than measured, and neutral Au 53% more weakly, though measurements average over sites. A weaker check of sites, mostly against images of nitride alloys, passed with 9 of 10: in eight cases in GaN, AlN and diamond (four from one experiment) r²SCAN puts the solute on the observed side of the core, as its size alone would, and in GaN it picks the dislocation that gathers more Al, but not the one that gathers more Mg. Binding energies in other hosts, and the charge levels, are unchecked. In 15 repeats, a cell with 1.8 times the atoms changed r²SCAN's binding by 0.025 eV (3%) on average, and by up to 0.08 eV (20%) for a charged dopant in GaAs. In 5, a longer line changed it by 0.016 eV (1%) on average. In 29 random cases, two searches from different seeds, one twice as wide and neither with exchanges of atoms, gave main values within 0.05 eV in 25. For a vacancy and an interstitial in SiC they differed by 0.6 and 0.7 eV (19 and 66%). In 6 cases the energy at some charge differed by over 0.1 eV, so the other charges and the levels are less sure. On 67 bindings in 14 semiconductors, r²SCAN in VASP differed by 0.024 eV (2%) on average, and at most by 0.18 eV (43%), for Cu in InP. That leaves out five in which VASP ended in another spin state, and those in which it gave no value. In 58 tests of r²SCAN, PBEsol and RPBE on small cells, these settings gave forces within 0.5% of those at 600 eV with the default cores.", "doubts": ["A charged defect's binding here includes the electrostatic potential of a charged line, which depends on the distance to the other core, and in a real crystal on its screening."], "charge": {"at_the_core": 1, "in_the_perfect_crystal": 1}, "binding_energy_eV": {"r²SCAN": 1.47, "HSE06": 1.49, "dielectric-dependent r²SCAN hybrid": 1.52}, "agreement": "All find attraction. They span 0.05 eV, or 3% of their mean size.", "by_charge": {"+3": {"r²SCAN at the core": "3 Al at 1.84–1.92 Å, 0.0 μB, but not stable while the clean core is neutral, so the core itself may hold these carriers", "r²SCAN in the perfect crystal": "not calculated"}, "+2": {"r²SCAN at the core": "3 Al at 1.87–1.92 Å, 1.0 μB, but not stable while the clean core is neutral, so the core itself may hold these carriers", "r²SCAN in the perfect crystal": "not calculated"}, "+1": {"r²SCAN at the core": "3 Al at 1.88–1.91 Å, 0.0 μB", "r²SCAN in the perfect crystal": "3 Al at 1.93 Å, 0.0 μB", "binding_eV": {"r²SCAN": 1.47, "HSE06": 1.49}}, "0": {"r²SCAN at the core": "changes the other dislocation's bonds, probably by passing carriers to it", "r²SCAN in the perfect crystal": "3 Al at 1.90–1.91 Å, 1.0 μB"}, "−1": {"r²SCAN at the core": "changes the other dislocation's bonds, probably by passing carriers to it", "r²SCAN in the perfect crystal": "3 Al at 1.84–1.97 Å, 0.0 μB"}, "−3": {"r²SCAN at the core": "not calculated", "r²SCAN in the perfect crystal": "leaves electrons in a band"}}, "charge_levels": {"about": "Transitions between the charges that count, in eV above the perfect crystal's valence edge, so with no shallow, hydrogen-like ones. HSE06 has only the charges that r²SCAN makes stable in or near its gap, at the core or in the crystal. The core's are given only within the window in which the clean core stays neutral, as judged by the clean array's bands and by opening a bond to trap two carriers. Here it's narrowed by a deeper trap, which separate runs found by relaxing a guest's charged form without the guest.", "r²SCAN": {"crystal's_gap": 1.81, "in_the_perfect_crystal": {"+1/0": 1.14, "0/−1": 1.29}, "window": [0.81, 1.29], "at_the_core": "none found", "binding_eV_with_the_Fermi_level_at_the_window's_ends": [1.47, 1.32]}, "HSE06": {"crystal's_gap": 2.09, "in_the_perfect_crystal": {"+1/0": 1.41, "0/−1": 1.45}, "window": [0.97, 1.68], "at_the_core": "none found", "binding_eV_with_the_Fermi_level_at_the_window's_ends": [1.49, 1.0]}}, "by_place": {"about": "r²SCAN's binding at each unlike place that it relaxed, with the charge +1 there and in the perfect crystal.", "columns": ["x from the core's middle (Å)", "y", "the clean site's volume (% over the crystal's)", "nearest atoms", "binding (eV)"], "rows": [[0.8, -0.5, 1.4, "3 Al at 1.88–1.91 Å", 1.47], [4.3, 0.3, -3.1, "3 Al at 1.84–1.93 Å", 1.35], [-4.5, 0.3, -3.1, "3 Al at 1.84–1.93 Å", 1.33], [-3.5, 3.5, -2.7, "3 Al at 1.92 Å", 1.12], [3.3, 3.5, -3.3, "3 Al at 1.89–1.94 Å", 1.04], [0.4, -3.8, 4.6, "3 Al at 1.91–2.00 Å", 0.27], [-3.2, -3.8, 8.1, "3 Al at 1.94–1.95 Å", 0.2], [10.8, 9.3, 0.1, "3 Al at 1.93 Å", -0.04, "between the dislocations"]]}, "structures_in_r²SCAN": {"about": "Of the main states. Atoms are given in Å from the guest, with z along the line, and at the core y normal to {111}. The crystal's nearest neighbours are 2.46 Å apart. A Löwdin charge depends on its basis, and suits only a comparison of the two places.", "clean_core": {"period_ang": 8.03, "in_8.03_ang_of_line": {"rings_of_3_4_5_or_7_atoms": {"5": 4, "7": 8}, "atoms_without_their_four_usual_neighbours": {"Al bonded to 1 Al and 3 As": 4}}, "shortest_and_longest_bonds_ang": {"Al–As": [2.4, 2.6], "Al–Al": [2.57, 2.58]}, "least_and_greatest_bond_angle_deg": [92, 136]}, "at_the_core": {"ang_from_the_core's_middle": 1.0, "side": "away from the extra half-plane (stretched)", "clean_site's_Voronoi_volume_percent_over_the_crystal's": 1.4, "clean_site's_neighbours": {"Al": 4}, "electron's_potential_energy_at_the_clean_site_over_the_far_atoms'_eV": 0.53, "nearest_atoms": "3 Al at 1.88–1.91 Å", "ang_off_its_site": 0.7, "host_atoms_that_moved_over_0.3_bonds": 1, "Lowdin_charge_e": -0.81, "moment_added_to_the_cell_muB": 0.0, "charge_correction_eV": 0.08, "atoms": ["O 0.00 0.00 0.00", "Al -1.35 0.94 0.92", "Al 1.71 0.81 -0.19", "Al -0.58 -1.80 -0.25", "As 0.32 -2.97 1.73", "As 2.96 0.20 1.83", "As 0.28 -2.83 -2.36", "As -1.70 0.13 3.30", "As 2.99 0.19 -2.23", "As -0.93 3.35 1.57", "Al -3.75 1.07 -0.18", "Al 2.73 -2.25 1.77", "As 2.28 3.31 -0.35", "As -3.14 -2.81 -0.27", "Al 2.73 -2.24 -2.36", "As -0.96 3.39 -2.43", "Al -1.11 -2.23 3.65"]}, "in_the_perfect_crystal": {"nearest_atoms": "3 Al at 1.93 Å", "ang_off_its_site": 0.58, "host_atoms_that_moved_over_0.3_bonds": 0, "Lowdin_charge_e": -0.8, "moment_added_to_the_cell_muB": 0.0, "charge_correction_eV": 0.08, "atoms": ["O 0.00 0.00 0.00", "Al -1.14 0.81 1.32", "Al -0.19 -1.89 -0.32", "Al 1.72 0.81 -0.32", "As -0.24 0.17 3.51", "As 0.90 -3.04 1.56", "As 3.17 0.17 1.56", "Al -1.71 1.21 -2.97", "As 3.05 0.19 -2.37", "As 0.84 -2.94 -2.37", "As -1.37 3.31 1.44", "As -3.58 0.19 1.44", "As 1.95 3.31 -0.46", "As -2.48 -2.94 -0.46", "Al 3.23 -2.28 1.58", "Al -0.25 -2.28 3.59", "Al 2.07 1.00 3.59"]}}, "run_times": ["r²SCAN relaxation of the host alone in the dipole's cell, with a search for lower electronic states, in our DFT code (576 atoms): 30 s on one H100.", "a search of a defect's sites and shapes, with the learned potential PET-MAD, 2 runs (576 atoms): 167 to 391 s each on 16 vCPUs (AMD EPYC, Intel Xeon).", "r²SCAN relaxation of the defect in the dipole's cell, with a search for lower electronic states, in our DFT code, 24 runs (576 atoms): 30 to 117 s each on one H100.", "relaxations with a learned potential, and not DFT, 9 runs (576 atoms): 3 to 11 s each on one shared H100.", "r²SCAN relaxation of the host after the guest has left, in the dipole's cell, with a search for lower electronic states, in our DFT code, 5 runs (576 atoms): 31 to 48 s each on one H100.", "HSE06 single point of the defect in the dipole's cell, with a search for lower electronic states, in our DFT code, 4 runs (576 atoms): 53 to 102 s each on one H100.", "HSE06 single point of the host alone in the dipole's cell, with a search for lower electronic states, in our DFT code (576 atoms): 49 s on one H100.", "r²SCAN relaxation of carriers that the clean core traps, in the dipole's cell, with a search for lower electronic states, in our DFT code, 2 runs (576 atoms): 29 to 52 s each on one H100.", "HSE06 single point of carriers that the clean core traps, in the dipole's cell, with a search for lower electronic states, in our DFT code (576 atoms): 49 s on one H100.", "dielectric-dependent r²SCAN hybrid single point of the defect in the dipole's cell, with a search for lower electronic states, in our DFT code (576 atoms): 72 s on one H100.", "dielectric-dependent r²SCAN hybrid single point of the host alone in the dipole's cell, with a search for lower electronic states, in our DFT code (576 atoms): 77 s on one H100.", "r²SCAN relaxation of the host alone in the perfect supercell, with a search for lower electronic states, in our DFT code (576 atoms): 24 s on one H100.", "r²SCAN relaxation of the defect in the perfect supercell, with a search for lower electronic states, in our DFT code, 12 runs (576 atoms): 28 to 65 s each on one H100.", "HSE06 single point of the defect in the perfect supercell, with a search for lower electronic states, in our DFT code, 3 runs (576 atoms): 51 to 53 s each on one H100.", "HSE06 single point of the host alone in the perfect supercell, with a search for lower electronic states, in our DFT code (576 atoms): 50 s on one H100.", "dielectric-dependent r²SCAN hybrid single point of the defect in the perfect supercell, with a search for lower electronic states, in our DFT code (576 atoms): 70 s on one H100.", "dielectric-dependent r²SCAN hybrid single point of the host alone in the perfect supercell, with a search for lower electronic states, in our DFT code (576 atoms): 72 s on one H100."]}